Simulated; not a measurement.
{"formula": "Cu2RhBr6", "space_group": "C2/m", "property": "Bader charges", "method": {"name": "r²SCAN+U+rVV10 (U = 3 eV on Cu), with Bader's analysis of the density", "program": "our DFT code", "known_error": "In our tests on over 100 crystals, our DFT code's and VASP's mean charges of an element differed by 0.01 e in the median, and by about 0.3 e at most, in perchlorates, where our DFT code's match a calculation with all the electrons."}, "notes": ["Sites are numbered by element in the order of the structure's list, and are given only where an element's atoms differ by 0.05 e or more.", "A Bader charge is not an oxidation state: in a salt it's usually smaller, and in an alloy it also counts how the atoms share the space.", "Our own script averages the atoms' charges, and gives any maximum of the density on a bond between two like atoms of a non-metal or metalloid to those atoms.", "Electrons between the atoms, as in an electride, count as an atom's unless the density has a maximum there.", "The remaining notes are on the crystal's structure and ground state.", "r²SCAN+U+rVV10 can choose the wrong magnetic order, or give one to a crystal that really has none."], "caution": "The crystal's structure or ground state is in some doubt; see the notes after the results.", "values": {"mean_charges_e": {"Cu": 0.69, "Rh": 0.7, "Br": -0.35}, "charges_of_unlike_sites_e": {"Br1": -0.47, "Br2": -0.34, "Br3": -0.24}, "mean_basin_volumes_Å3": {"Cu": 12.4, "Rh": 14.6, "Br": 29.2}}, "structure": {"cell": {"a": 14.04, "b": 3.621, "c": 8.636, "beta": 102.1}, "sites": [["Cu", "4i", 0.3277, 0, 0.6422], ["Rh", "2a", 0, 0, 0], ["Br", "4i", 0.1376, 0, 0.5363], ["Br", "4i", 0.173, 0, 0.1473], ["Br", "4i", 0.4601, 0, 0.1741]], "relaxed_in": "r²SCAN+U+rVV10 (U = 3 eV on Cu)", "starting_structure": "a calculated one from the Alexandria database"}, "ground_state": {"method": "r²SCAN+U+rVV10", "program": "our DFT code", "energy_above_hull_meV_per_atom": 27, "magnetic_order": "ferromagnetic", "kind_of_order_is_decided_in_this_method": false}, "notes_on_the_results": {"notes": ["The remaining notes are on the crystal's structure and ground state.", "The magnetic order is undecided, since the lowest states are too close to rank with confidence.", "The crystal comes out as a metal with its U, which suits insulators: a U favours moments, and an order of charges or orbitals that would open a gap can be missed."]}, "run_times": {"this_property": ["Our DFT code, r²SCAN+U+rVV10 single point with Bader charges (9 atoms, 480 k-points, spin-polarised): 65 s on 16 vCPUs (Intel Xeon)."]}}